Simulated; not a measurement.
{"formula": "RbLiBiF6", "space_group": "P-31c", "property": "orbital make-up of the electronic states", "method": {"name": "r²SCAN, with Löwdin's projections of the states", "program": "our DFT code", "known_error": "In our tests on 61 crystals, our DFT code and VASP agreed within 0.05 eV on a centre and 1 point on a share nine times in ten, but another choice of orbitals often changes a share by 10 to 60% of itself, and typically moves a centre by 0.1 eV, or by 0.3 for an early metal's d and 0.7 for a metal's p."}, "notes": ["Our DFT code projects the states on free atoms' orbitals, made orthogonal by Löwdin's method, and our own script averages over energy, so counts and shares are approximate.", "A shell's centre is the mean energy of the middle 80% of its filled states, over all its element's atoms, and its marks are the means around their 10% and 90% points. Its count includes its share of the bonds, so a formally empty shell has one too.", "What a shell has below the lowest energy that is counted, as in the 2s bands of N, O and F, is left out, so its count can be short.", "Energies are from the valence-band top, and states are counted down to −12 eV, or −17 for Rb 4p and Bi 6s. A shell may have gaps between its marks, so its centre is a mean and needn't be a level. Weight in a distant band can pull a mark far out, and the centre too.", "The shares of the highest filled and the lowest empty state are means over any states that are degenerate with them. Those within 0.3 eV can differ, since a flatter band nearby can outweigh that state.", "The rest of the states lies in shells that aren't named, such as most elements' outer s, or in no orbital, as between the atoms. Most metals' empty p shells aren't projected on, so their neighbours' counts and shares take in part of that weight.", "These states are calculated without spin–orbit coupling, which would split Bi 6p and Rb 4p.", "The remaining notes are on the crystal's structure and ground state.", "r²SCAN can choose the wrong magnetic order, or give one to a crystal that really has none."], "caution": "The crystal's structure or ground state is in some doubt; see the notes after the results.", "structure": {"cell": {"a": 5.545, "c": 12.252}, "sites": [["Rb", "2b", 0, 0, 0], ["Li", "2c", "1/3", "2/3", 0.25], ["Bi", "2d", "2/3", "1/3", 0.25], ["F", "12i", 0.0116, 0.3848, 0.1543]], "relaxed_in": "r²SCAN", "starting_structure": "a calculated one from the Alexandria database"}, "values": {"filled_shells": {"Rb 4p": {"electrons_per_atom": 6.0, "centre_eV": -8.39, "lower_mark_eV": -8.4, "upper_mark_eV": -8.2}, "Bi 6s": {"electrons_per_atom": 1.5, "centre_eV": -8.22, "lower_mark_eV": -9.8, "upper_mark_eV": -0.1}, "Bi 6p": {"electrons_per_atom": 0.9, "centre_eV": -4.9, "lower_mark_eV": -5.2, "upper_mark_eV": -4.3}, "F 2p": {"electrons_per_atom": 5.6, "centre_eV": -3.32, "lower_mark_eV": -4.9, "upper_mark_eV": -2.6}}, "shares_within_0.3_eV_of_the_valence_band_top_percent": {"F 2p": 64, "Bi 6s": 31, "the rest": 5}, "shares_within_0.3_eV_of_the_conduction_band_bottom_percent": {"F 2p": 64, "Bi 6s": 32, "the rest": 4}, "shares_of_the_highest_filled_state_percent": {"F 2p": 65, "Bi 6s": 33, "the rest": 2}, "shares_of_the_lowest_empty_state_percent": {"F 2p": 63, "Bi 6s": 29, "the rest": 9}}, "ground_state": {"method": "r²SCAN", "program": "our DFT code", "energy_above_hull_meV_per_atom": 87, "magnetic_order": "antiferromagnetic"}, "notes_on_the_results": {"notes": ["The highest energy at which Rb 4p holds most of the states is −8.29 eV, and the next band begins 3.05 eV above that.", "The remaining notes are on the crystal's structure and ground state.", "Each spin is spread over several atoms or lies between them. The spin density's absolute value adds up to 1.09 μB per formula unit, and the moments within atomic spheres, without their signs, to 0.85. The state that counts as parallel spins has a net moment of 1.00 μB per formula unit.", "The ground state's band edges weren't searched for again with spin–orbit coupling, so its gap with that may be too wide.", "Where a spin is spread over several atoms, as here, the gap in r²SCAN was typically about half of HSE06's in our tests.", "By the formula's charges, its Bi has a partly filled s shell, so in the real crystal those ions may split into two valences, and have no moments. In our tests the lowest forms of BaBiO₃, SrBiO₃ and BiO₂ had two Bi sites and no moments.", "Another opposed order of its spins, which wasn't relaxed, may lie as low, and would have somewhat different moments and bands."]}, "run_times": {"this_property": ["Our DFT code, r²SCAN single point with density of states (36 atoms, 54 k-points, 300-point k-mesh for the density of states, spin-polarised): 3.5 min on 16 vCPUs (Intel Xeon)."]}}